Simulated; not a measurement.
{"formula": "Nb5Rh4Ir", "space_group": "P4/mmm", "property": "relaxed structure and formation energy", "method": {"name": "r²SCAN", "program": "dft", "known_error": "On alloys and other crystals with few anions or none in our tests, it missed measured formation enthalpies by 0.05 eV per atom and volumes by 1.5% on average. Its competing phases and elements may have used any of our builds. Put on one zero, their energies agreed within 0.13 meV per atom in nine of ten, but about one magnetic run in fifty ended in another state."}, "notes": ["A learned potential took the relaxation's first steps, and DFT finished it. No distortion of lower symmetry was looked for, except any that an order of spins or orbitals brings, so the crystal may be unstable against one.", "The values with spin–orbit coupling rest on a further run, with no atom moved. All the others leave it out.", "The hull is built from a list of measured and predicted phases of these elements, in the same method. Most of those were relaxed by a learned potential and then loosely by DFT, which in a few left the potential's cell as it was.", "In our tests the cohesive energies of 22 transition metals missed by 0.4 eV per atom on average, and a compound carries its elements' errors in proportion.", "The states at the Fermi level are averaged over about 0.1 eV.", "A label such as Nb1 counts that element's sites, in the structure's order.", "The formation energy is relative to bcc Nb, fcc Rh and fcc Ir.", "Our list of phases has no other structure of this formula, so none was compared."], "values": {"formation_energy_eV_per_atom": -0.48, "energy_above_hull_meV_per_atom": 37, "cohesive_energy_eV_per_atom": 6.59, "band_gap_eV": 0.0, "states_at_fermi_level_per_eV_per_atom": 0.8, "unenhanced_sommerfeld_coefficient_mJ_per_K2_per_mol_of_atoms": 1.87, "density_g_per_cm3": 11.32, "volume_Å3_per_atom": 15.67, "magnetic_order": "none", "formation_energy_with_spin_orbit_eV_per_atom": -0.479, "band_gap_with_spin_orbit_eV": 0.0, "states_at_fermi_level_with_spin_orbit_per_eV_per_atom": 0.8, "dimensions_of_bonding": 3, "is_polar": false, "nearest_neighbours_Å": {"Nb–Rh": 2.78, "Nb–Ir": 2.79}, "neighbours": {"Nb1": "8 Rh at 2.79 Å and 4 Nb at 2.85 Å [cuboctahedron]", "Nb2": "8 Rh at 2.78 Å and 4 Nb at 2.85 Å [cuboctahedron]", "Nb3": "4 Ir at 2.79 Å, 4 Rh at 2.80 Å and 4 Nb at 2.85 Å [cuboctahedron]", "Rh1": "8 Nb (4 at 2.78 and 4 at 2.79 Å) and 4 Rh at 2.85 Å [cuboctahedron]", "Rh2": "8 Nb (4 at 2.78 and 4 at 2.80 Å) and 4 Rh at 2.85 Å [cuboctahedron]", "Ir": "8 Nb at 2.79 Å and 4 Ir at 2.85 Å [cuboctahedron]"}, "shortest_distances_of_other_pairs_Å": {"Rh–Ir": 3.87}, "lowest_mixture_of_other_formulas": [{"formula": "NbRh3", "space_group": "P6_3/mmc", "share_of_atoms": 0.48, "formation_energy_eV_per_atom": -0.582, "structure_is_from": "the Materials Project"}, {"formula": "Nb3Ir", "space_group": "Pm-3n", "share_of_atoms": 0.4, "formation_energy_eV_per_atom": -0.487, "structure_is_from": "the Materials Project"}, {"formula": "Nb2Rh", "space_group": "P4_2/mnm", "share_of_atoms": 0.12, "formation_energy_eV_per_atom": -0.365, "structure_is_from": "Alexandria"}], "energy_above_that_mixture_meV_per_atom": 37}, "structure": {"cell": {"a": 2.853, "c": 19.25}, "sites": [["Nb", "1a", 0, 0, 0], ["Nb", "2g", 0, 0, 0.1996], ["Nb", "2g", 0, 0, 0.3998], ["Rh", "2h", 0.5, 0.5, 0.1], ["Rh", "2h", 0.5, 0.5, 0.299], ["Ir", "1d", 0.5, 0.5, 0.5]], "relaxed_in": "r²SCAN", "before_relaxation": {"source": "a calculated one from the Alexandria database", "space_group": "P4/mmm", "cell": {"a": 2.888, "c": 19.249}, "sites": [["Nb", "1a", 0, 0, 0], ["Nb", "2g", 0, 0, 0.1996], ["Nb", "2g", 0, 0, 0.3998], ["Rh", "2h", 0.5, 0.5, 0.1], ["Rh", "2h", 0.5, 0.5, 0.2989], ["Ir", "1d", 0.5, 0.5, 0.5]]}}, "notes_on_the_results": {"notes": ["No lower state came from starting with parallel or opposed spins."]}, "run_times": {"relaxation_and_ground_state": ["The learned potential PET-MAD, first guess at the structure, which DFT may not use (10 atoms): 13 s on 4 vCPUs (AMD EPYC).", "r²SCAN single point, 20 runs: from 12 s (10 atoms, 196 k-points, light settings) to 42 s (20 atoms, 98 k-points, spin-polarised, light settings) on 4 vCPUs (Intel Xeon), summing to 8.4 min.", "r²SCAN single point, 2 runs (20 atoms, spin-polarised, light settings): 12 s (98 k-points) and 13 s (121 k-points) on 16 vCPUs (Intel Xeon).", "r²SCAN relaxation (10 atoms, 242 k-points, 5 steps): 27 s on 4 vCPUs (Intel Xeon).", "r²SCAN relaxation (10 atoms, 576 k-points, 3 steps): 12 s on 16 vCPUs (Intel Xeon).", "r²SCAN single point with band energies (10 atoms, 288 k-points, bands at 155 k-points): 8 s on 16 vCPUs (Intel Xeon).", "r²SCAN single point with density of states (10 atoms, 162 k-points, 1,296-point k-mesh for the density of states): 44 s on 4 vCPUs (Intel Xeon).", "r²SCAN+SOC single point with density of states (10 atoms, 162 k-points, 1,296-point k-mesh for the density of states): 24 s on 16 vCPUs (Intel Xeon).", "Together these used 57 vCPU-minutes."]}}